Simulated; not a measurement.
{"formula": "CuZrTiO5", "space_group": "P2_12_12_1", "property": "altermagnetism and spin splitting", "method": {"name": "r²SCAN+U (U = 3 eV on Cu and 1.4 eV on Ti)", "program": "dft", "known_error": "Its classing of a given order agreed with a second analysis for all 137 antiferromagnets in our tests, and r²SCAN overstated the largest splitting by 40% in the one metal that we set against photoemission (Yang et al., arXiv:2405.12575)."}, "notes": ["In the calculated order, spins are opposed in all of the Cu–Cu pairs at 3.36 Å and in none at 3.60 Å. The real crystal's pattern can be another.", "A mean splitting is over a k-mesh with points where symmetry allows no splitting, which in our tests made it typically 5% too low, and can hide most of a small one.", "The search can miss an order that alternates from cell to cell, which would be no altermagnet. In our tests on 166 altermagnets that such a search had put below all other sorts of order, a missed one cut that lead by over 25% in a quarter of them, and lay below the altermagnet in two.", "The remaining notes are on the crystal's structure and ground state.", "In our tests on ten oxides and oxychlorides of divalent Cu, the gap in r²SCAN with a U missed measured ones by 0.4 eV on average, and was from 1.0 too narrow to 0.4 too wide.", "r²SCAN+U can choose the wrong magnetic order, or give one to a crystal that really has none."], "caution": "Some of these results are doubtful; see the notes after them.", "structure": {"cell": {"a": 3.599, "b": 6.717, "c": 14.69}, "sites": [["Cu", "4a", 0.001, 0.093, 0.2546], ["Zr", "4a", 0.0818, 0.1676, 0.9035], ["Ti", "4a", 0.099, 0.6486, 0.9256], ["O", "4a", 0.0773, 0.3378, 0.1885], ["O", "4a", 0.0861, 0.384, 0.0153], ["O", "4a", 0.0988, 0.8491, 0.0372], ["O", "4a", 0.1087, 0.4458, 0.8397], ["O", "4a", 0.1124, 0.8695, 0.8509]], "relaxed_in": "r²SCAN+U (U = 3 eV on Cu and 1.4 eV on Ti)", "starting_structure": "a measured one from the Crystallography Open Database"}, "values": {"is_altermagnet": true, "largest_spin_moment_within_a_sphere_μB": 0.68, "wave_type": "d", "mean_splitting_in_the_top_1_eV_of_filled_states_eV": 0.013, "mean_splitting_in_the_bottom_1_eV_of_empty_states_eV": 0.006, "largest_splitting_in_those_filled_states_eV": 0.094, "is_clearly_below_other_sorts_of_order": false, "best_other_order_less_best_altermagnet_meV_per_magnetic_atom": 0.0}, "ground_state": {"method": "r²SCAN+U", "program": "dft", "energy_above_hull_meV_per_atom": 24, "magnetic_order": "antiferromagnetic"}, "notes_on_the_results": {"notes": ["It is an altermagnet, of d-wave type. No translation or inversion takes one spin's atoms to the other's, but a twofold screw rotation does. So the two spins' bands are split, with a sign that changes across two surfaces through Γ. Of the orders that were searched, the best that isn't an altermagnet lies within 0.5 meV per Cu of it, which is too close to rank. That compares the best order of each sort on the structure and k-points of the search's rougher runs, and so leaves out what each gains by relaxing. Some planes of its magnetic atoms lie 7.2 Å apart, and with the spins reversed in every other period across those it would be no altermagnet. With no atom moved, that order lies within 0.5 meV per Cu of it, which is too close to rank. The energy that is given for the best other order counts that one too.", "The splittings leave out spin–orbit coupling, and are between each band and the same band of the other spin at its k-point. The largest splitting found in the top 1 eV of the filled states is 0.094 eV, between −1.01 and −0.91 eV from the valence top, at a point near k = (0.43, 0.25, 0). Bands are paired in order of energy, which understates a splitting where they cross. Here k is in the reciprocal axes of the conventional cell."]}, "run_times": {"this_property": ["r²SCAN+U single point, 2 runs (spin-polarised): 27 s (32 atoms, 40 k-points) and 55 s (64 atoms, 20 k-points) on 16 vCPUs (AMD EPYC)."]}}